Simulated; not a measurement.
{"formula": "Zr6As2S", "space_group": "C2/m", "property": "plasma frequency and Fermi velocity", "method": {"name": "r²SCAN", "program": "The DFT code and BoltzTraP2 26.3.1", "known_error": "In our tests on 28 metals, its plasma frequencies missed the measured ones by 13% in the median and were mostly too high, most of all in the magnets Fe and FeSn, at 1.7 and 2.6 times the measured."}, "notes": ["BoltzTraP2 interpolated the bands from 787 irreducible k-points. The sums over the Fermi surface are at 300 K, without spin–orbit coupling. The plasma frequency is Drude's, unscreened. All electrons are taken to have one mean free path λ, which isn't calculated. Correlations that make electrons heavier are left out."], "values": {"plasma_frequency_eV": 2.55, "rms_fermi_velocity_1e5_m_per_s": 2.55, "resistivity_times_mean_free_path_1e-16_ohm_m2": 21.4, "lowest_plasma_frequency_eV": 2.07, "highest_plasma_frequency_eV": 2.77, "resistivity_times_mean_free_path_along_best_axis_1e-16_ohm_m2": 17.9, "resistivity_times_mean_free_path_along_worst_axis_1e-16_ohm_m2": 30.2}, "structure": {"cell": {"a": 11.27, "b": 3.695, "c": 8.679, "beta": 90.68}, "sites": [["Zr", "4i", 0.058, 0, 0.7218], ["Zr", "4i", 0.3537, 0, 0.9438], ["Zr", "4i", 0.3584, 0, 0.558], ["As", "4i", 0.2544, 0, 0.2551], ["S", "2a", 0, 0, 0]], "relaxed_in": "r²SCAN", "starting_structure": "a calculated one from the Alexandria database"}, "ground_state": {"method": "r²SCAN", "program": "dft", "energy_above_hull_meV_per_atom": 41, "magnetic_order": "none"}, "notes_on_the_results": {"notes": ["The plasma frequency is 2.77 eV at 6° from c, 2.75 along b and 2.07 at 6° from the normal to the bc plane, with a root mean square of 2.55. On their own k-mesh, these sums have 0.77 states per eV and atom at the Fermi level.", "The resistivity times λ is 17.9 × 10⁻¹⁶ Ω m² along b, 19.5 at 7° from c and 30.2 at 7° from the normal to the bc plane, with a harmonic mean of 21.4."]}, "run_times": {"this_property": ["r²SCAN single point with band energies, 5 runs (9 atoms, 288 k-points): from 12 s (bands at 124 k-points) to 24 s (bands at 787 k-points) on 16 vCPUs (AMD EPYC), summing to 80 s.", "BoltzTraP2, band interpolation and Boltzmann transport, 3 runs (9 atoms): from 2 s (6 bands, 124 irreducible k-points) to 4 s (7 bands, 787 irreducible k-points) on 4 vCPUs (Intel Xeon), summing to 9 s.", "Together these used 22 vCPU-minutes."]}}